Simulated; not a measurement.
{"material": "amorphous SiO₂/largely crystalline HfO₂ with an oxide layer of 75% Nb and 25% Ca", "family": "dipole layers between amorphous silica and largely crystalline hafnia", "design": {"dopant": "Ca", "codopant": "Nb", "share": 75}, "added_cations_1e14_per_cm2": {"Ca": 1.81, "Nb": 5.44}, "method": "Learned potentials made this structure. NEP89 quenched the two films, and PET-MAD relaxed them, and then, with every mass set to 25 u, melted the middle of the stack at 5000 K, held it at 3200 K for 4.5 ps, cooled it to 1400 K in 9 ps and then to 100 K, and relaxed it. r²SCAN at 500 eV (PAW, Γ point, dipole correction) then relaxed it for up to 12 steps, towards 0.12 eV/Å. Atoms tagged 0 stayed where the potentials put them, and those tagged 2 moved as one body. The undoped stacks' and crystalline oxides' values were calculated beforehand in the DFT code, with the same PAW files. A threshold shift is the vacuum step of a blank, which is the same stack with a layer of HfO₂, less this stack's.", "check_against_measurements": "This method missed its check: for six elements, differences between mean shifts were 0.32 V off, where 0.25 was allowed and predicting no change gives 0.44. That supports a large change's direction, and not its size. The other quantities are unchecked. No measured shift was compared for Ca. No measured shift was compared for Nb.", "limits": "There is no silicon channel, gate metal or fixed charge, and the layer was put at the interface by hand. The potentials have no explicit long-range electrostatics. PET-MAD's energies favour large dipoles more than r²SCAN's do, so it probably exaggerates differences between layers. The slab's free faces can set its gap. The melt's height is fixed by an assumed volume for each oxide, which the added thickness mostly repeats.", "note": "This is one small glass. Its step scatters from glass to glass by 0.6 to 1.2 V, depending on the layer, so only the mean of many is a prediction. A state's shares are as the DFT code divides it among the atoms, and another division would give other shares.", "zero_of_the_shifts": "The blank only adds HfO₂ to HfO₂, which should shift nothing, yet its vacuum step lies 0.26 ± 0.05 V from that of the stack with no layer, for an unknown cause. So the zero of these shifts is unsure by about that much, and those from the blank were mostly more negative than the measured ones.", "threshold_shift_of_all_cells_V": {"mean": -0.289, "standard_error": 0.073, "cells": 126, "mean_from_the_stack_with_no_layer": -0.029}, "r2SCAN": {"vacuum_step_hafnia_less_silica_eV": -2.281, "slab_gap_eV": 2.701, "highest_filled_state_shares": {"O": 0.94, "Si": 0.04, "Hf": 0.0, "Ca": 0.01, "Nb": 0.0}, "lowest_empty_state_shares": {"O": 0.33, "Si": 0.0, "Hf": 0.08, "Ca": 0.0, "Nb": 0.59}, "threshold_shift_V": 0.44, "largest_force_left_eV_per_angstrom": 0.059, "dopants": {"Ca": {"effective_coordination_number": 3.96, "oxygen_bond_angstrom": 2.346, "share_of_its_oxygens_on_Si": 0.33, "share_of_its_oxygens_on_Hf": 0.56}, "Nb": {"effective_coordination_number": 4.53, "oxygen_bond_angstrom": 1.913, "share_of_its_oxygens_on_Si": 0.28, "share_of_its_oxygens_on_Hf": 0.48}}, "Si_O_Si_bridges": 41, "oxygens_on_one_Si": 14, "O_O_bonds": 0}, "structure_from_the_learned_potentials": {"cell_angstrom": [10.5, 10.5, 30.0], "elements": "O Si O Si O O Si Si O Si O Si O O O O Si O O O O Si Si O O O Si O O O O O Si O O O O Si O O O O Si O O Si Si Si O O O Si O O Si O O O O O O Si Si O O O O O Si Si Si Si O Hf O O Hf O O O Hf Hf O O O Hf O Hf O Hf O O Hf O O O O Hf O O O O O Hf Hf O O Hf Hf O O Hf Hf O Hf O O Hf O O O O O O O O Hf O Hf O Hf O O O O O O Hf O O O Hf Hf Hf O O O O O Ca O O O Nb O O O O O Nb Ca O Nb Nb O Nb Nb O O", "tags": "0011100001111100010101111001100101010111011010111111001101100000000000111122222221121211112122221211111121212222222221211112222111221212111121111111111111111111111111111", "positions_angstrom": [[10.264, 2.8, 5.648], [2.263, 7.018, 7.192], [4.332, 4.562, 9.927], [9.654, 9.272, 11.708], [1.368, 6.189, 10.993], [3.798, 2.827, 8.437], [10.419, 5.594, 7.687], [8.931, 3.667, 6.156], [3.517, 6.931, 6.189], [4.941, 5.662, 10.9], [5.699, 2.068, 9.766], [4.35, 2.949, 9.952], [7.062, 2.622, 12.144], [5.298, 10.328, 11.207], [2.628, 7.058, 8.772], [5.298, 7.05, 8.013], [6.586, 6.3, 8.605], [7.931, 1.91, 14.557], [7.691, 7.498, 8.67], [9.174, 6.335, 10.725], [1.378, 5.684, 7.009], [6.629, 2.495, 13.717], [1.362, 7.893, 16.149], [8.999, 2.728, 10.13], [0.279, 10.38, 11.281], [4.754, 1.205, 6.495], [3.985, 2.627, 6.832], [7.629, 0.62, 10.412], [10.164, 5.391, 12.914], [5.816, 10.239, 8.466], [1.142, 0.468, 6.278], [3.971, 6.947, 10.986], [9.658, 3.0, 8.718], [0.477, 6.723, 15.446], [2.437, 2.69, 6.284], [2.112, 5.279, 13.791], [10.167, 6.987, 8.464], [10.44, 6.466, 11.742], [10.184, 0.495, 14.627], [10.425, 7.96, 12.352], [7.506, 3.908, 5.37], [2.11, 8.67, 10.745], [6.076, 0.494, 9.92], [3.308, 9.922, 7.588], [4.411, 9.747, 13.926], [5.055, 7.336, 6.425], [1.494, 10.085, 10.252], [9.044, 7.43, 9.526], [6.364, 5.989, 10.198], [8.448, 9.685, 12.627], [9.206, 8.857, 10.177], [9.463, 1.794, 13.963], [1.452, 8.335, 6.684], [1.031, 9.946, 8.684], [2.494, 7.186, 10.361], [2.672, 0.611, 10.563], [5.306, 8.948, 6.202], [8.753, 5.18, 15.313], [10.289, 3.116, 14.387], [5.923, 6.235, 5.56], [10.247, 4.506, 8.87], [1.723, 9.815, 7.262], [6.281, 4.722, 6.131], [6.855, 5.044, 7.62], [4.933, 3.802, 6.203], [8.547, 2.899, 7.539], [9.44, 5.187, 6.466], [0.447, 2.175, 8.132], [0.943, 2.064, 6.563], [4.836, 10.209, 7.16], [1.284, 0.19, 14.748], [8.24, 1.876, 11.259], [4.43, 2.349, 19.962], [5.023, 3.032, 18.166], [0.619, 6.378, 24.567], [0.614, 8.82, 24.628], [9.368, 2.432, 24.205], [2.365, 6.428, 22.608], [4.114, 6.377, 24.565], [2.366, 1.18, 22.624], [2.365, 7.674, 24.197], [7.875, 3.894, 19.156], [1.556, 9.142, 15.114], [9.365, 9.152, 22.815], [6.977, 6.972, 13.79], [5.868, 2.432, 24.206], [4.134, 9.51, 16.879], [6.042, 0.984, 20.561], [9.601, 2.734, 18.891], [2.216, 6.529, 20.484], [5.862, 6.432, 22.607], [0.818, 2.632, 20.721], [0.618, 5.015, 23.09], [2.366, 3.898, 22.808], [7.616, 8.82, 24.63], [0.616, 3.577, 24.624], [7.744, 10.5, 21.038], [9.366, 7.676, 24.198], [7.624, 5.098, 20.943], [4.922, 7.413, 18.84], [0.269, 7.755, 20.33], [9.558, 10.488, 18.906], [4.158, 10.467, 20.917], [0.775, 9.347, 19.188], [4.116, 10.267, 23.106], [2.632, 8.288, 19.705], [9.368, 6.428, 22.611], [9.17, 6.605, 20.524], [7.617, 10.268, 23.108], [5.867, 3.903, 22.811], [7.617, 1.135, 24.583], [2.366, 2.43, 24.206], [0.616, 10.267, 23.107], [9.37, 3.898, 22.806], [7.619, 5.014, 23.087], [0.619, 1.133, 24.583], [4.114, 8.818, 24.626], [9.424, 1.236, 20.462], [4.117, 1.132, 24.582], [5.903, 0.028, 18.829], [4.028, 5.648, 20.936], [1.87, 5.381, 18.899], [0.703, 0.096, 20.948], [5.867, 9.156, 22.818], [7.62, 3.577, 24.621], [5.866, 1.184, 22.624], [5.865, 7.674, 24.197], [5.324, 1.545, 13.85], [4.414, 6.309, 17.097], [4.32, 1.754, 16.789], [4.116, 5.014, 23.089], [2.365, 9.153, 22.815], [7.509, 7.54, 20.159], [9.367, 1.179, 22.625], [7.563, 2.41, 20.44], [7.614, 6.38, 24.561], [2.428, 0.132, 18.891], [2.514, 1.43, 20.387], [0.571, 5.203, 20.996], [2.166, 0.688, 13.509], [4.115, 3.575, 24.622], [3.732, 0.769, 12.25], [4.174, 9.394, 18.845], [5.908, 6.311, 20.341], [6.944, 2.69, 17.776], [9.399, 1.724, 12.37], [1.711, 1.171, 16.033], [6.247, 3.934, 14.403], [1.151, 4.131, 16.291], [7.839, 0.565, 17.356], [4.964, 5.081, 12.4], [9.46, 5.234, 18.999], [0.594, 8.5, 17.434], [4.846, 0.116, 15.496], [2.762, 7.22, 16.628], [6.568, 10.218, 15.711], [3.315, 3.162, 14.822], [2.062, 2.759, 18.549], [3.884, 4.382, 17.246], [2.425, 2.831, 16.5], [6.456, 9.051, 12.959], [4.601, 5.919, 15.044], [0.647, 3.988, 19.347], [6.939, 5.695, 14.999], [3.855, 2.616, 11.481], [3.802, 4.721, 13.875], [0.072, 5.007, 14.7], [5.984, 4.806, 18.96], [6.429, 6.372, 16.657]]}, "structure_after_r2SCAN": {"cell_angstrom": [10.5, 10.5, 30.0], "elements": "O Si O Si O O Si Si O Si O Si O O O O Si O O O O Si Si O O O Si O O O O O Si O O O O Si O O O O Si O O Si Si Si O O O Si O O Si O O O O O O Si Si O O O O O Si Si Si Si O Hf O O Hf O O O Hf Hf O O O Hf O Hf O Hf O O Hf O O O O Hf O O O O O Hf Hf O O Hf Hf O O Hf Hf O Hf O O Hf O O O O O O O O Hf O Hf O Hf O O O O O O Hf O O O Hf Hf Hf O O O O O Ca O O O Nb O O O O O Nb Ca O Nb Nb O Nb Nb O O", "tags": "0011100001111100010101111001100101010111011010111111001101100000000000111122222221121211112122221211111121212222222221211112222111221212111121111111111111111111111111111", "positions_angstrom": [[10.264, 2.8, 5.648], [2.263, 7.018, 7.192], [4.356, 4.568, 9.897], [9.693, 9.244, 11.72], [1.402, 6.188, 10.983], [3.798, 2.827, 8.437], [10.419, 5.594, 7.687], [8.931, 3.667, 6.156], [3.517, 6.931, 6.189], [4.974, 5.658, 10.866], [5.764, 2.09, 9.731], [4.401, 2.954, 9.925], [7.188, 2.595, 12.141], [5.361, 10.329, 11.155], [2.628, 7.058, 8.772], [5.298, 7.05, 8.013], [6.586, 6.3, 8.605], [8.11, 1.903, 14.547], [7.691, 7.498, 8.67], [9.194, 6.304, 10.73], [1.378, 5.684, 7.009], [6.786, 2.45, 13.708], [1.556, 7.797, 16.02], [9.042, 2.725, 10.139], [0.315, 10.334, 11.267], [4.754, 1.205, 6.495], [3.985, 2.627, 6.832], [7.69, 0.606, 10.386], [10.275, 5.332, 12.894], [5.816, 10.239, 8.466], [1.142, 0.468, 6.278], [3.995, 6.927, 10.998], [9.658, 3.0, 8.718], [0.649, 6.612, 15.378], [2.437, 2.69, 6.284], [2.253, 5.154, 13.764], [10.167, 6.987, 8.464], [10.472, 6.438, 11.726], [10.309, 0.432, 14.65], [10.44, 7.922, 12.363], [7.506, 3.908, 5.37], [2.171, 8.677, 10.753], [6.135, 0.515, 9.881], [3.308, 9.922, 7.588], [4.535, 9.698, 13.8], [5.055, 7.336, 6.425], [1.53, 10.073, 10.236], [9.044, 7.405, 9.528], [6.397, 5.997, 10.196], [8.519, 9.716, 12.655], [9.183, 8.818, 10.22], [9.63, 1.736, 13.931], [1.452, 8.335, 6.684], [1.031, 9.946, 8.684], [2.523, 7.186, 10.356], [2.707, 0.613, 10.535], [5.306, 8.948, 6.202], [8.918, 5.083, 15.244], [10.53, 3.01, 14.356], [5.923, 6.235, 5.56], [10.247, 4.506, 8.87], [1.723, 9.815, 7.262], [6.281, 4.722, 6.131], [6.855, 5.044, 7.62], [4.933, 3.802, 6.203], [8.547, 2.899, 7.539], [9.44, 5.187, 6.466], [0.447, 2.175, 8.132], [0.943, 2.064, 6.563], [4.836, 10.209, 7.16], [1.425, 0.105, 14.695], [8.337, 1.83, 11.254], [4.908, 2.249, 19.731], [5.431, 2.948, 17.919], [1.097, 6.291, 24.334], [1.092, 8.732, 24.395], [9.846, 2.344, 23.972], [2.843, 6.34, 22.375], [4.592, 6.289, 24.332], [2.844, 1.092, 22.391], [2.843, 7.586, 23.964], [8.325, 3.79, 18.89], [1.689, 9.043, 14.978], [9.843, 9.065, 22.582], [7.19, 6.9, 13.616], [6.346, 2.344, 23.973], [4.463, 9.316, 16.734], [6.52, 0.882, 20.312], [10.068, 2.679, 18.658], [2.684, 6.45, 20.269], [6.34, 6.344, 22.374], [1.265, 2.571, 20.468], [1.096, 4.927, 22.857], [2.844, 3.81, 22.576], [8.094, 8.732, 24.397], [1.094, 3.489, 24.391], [8.215, 10.419, 20.813], [9.844, 7.588, 23.965], [8.11, 4.991, 20.7], [5.286, 7.298, 18.697], [0.724, 7.67, 20.168], [10.014, 10.449, 18.693], [4.64, 10.37, 20.698], [1.213, 9.273, 19.024], [4.594, 10.179, 22.873], [3.045, 8.216, 19.505], [9.846, 6.34, 22.378], [9.622, 6.51, 20.276], [8.095, 10.18, 22.875], [6.345, 3.815, 22.578], [8.095, 1.047, 24.35], [2.844, 2.342, 23.973], [1.094, 10.179, 22.874], [9.848, 3.81, 22.574], [8.097, 4.926, 22.854], [1.097, 1.045, 24.35], [4.592, 8.731, 24.393], [9.885, 1.185, 20.221], [4.595, 1.045, 24.348], [6.364, -0.099, 18.598], [4.493, 5.528, 20.73], [2.393, 5.328, 18.666], [1.16, 0.029, 20.743], [6.345, 9.069, 22.586], [8.098, 3.489, 24.388], [6.344, 1.096, 22.391], [6.343, 7.587, 23.964], [5.512, 1.472, 13.823], [4.615, 6.252, 16.946], [4.635, 1.624, 16.624], [4.594, 4.926, 22.856], [2.843, 9.065, 22.582], [7.956, 7.43, 19.924], [9.845, 1.091, 22.392], [8.022, 2.324, 20.19], [8.092, 6.292, 24.328], [2.87, 0.055, 18.702], [2.975, 1.367, 20.169], [1.044, 5.11, 20.743], [2.228, 0.63, 13.422], [4.593, 3.488, 24.389], [3.806, 0.743, 12.188], [4.618, 9.301, 18.679], [6.36, 6.192, 20.101], [7.354, 2.566, 17.548], [9.526, 1.687, 12.344], [1.945, 1.03, 15.977], [6.364, 3.885, 14.366], [1.343, 3.969, 16.387], [8.273, 0.423, 17.01], [5.091, 5.04, 12.339], [9.92, 5.172, 18.738], [0.831, 8.392, 17.323], [5.096, 0.007, 15.366], [2.967, 7.134, 16.442], [6.816, 10.073, 15.49], [3.474, 3.029, 14.684], [2.582, 2.682, 18.407], [4.263, 4.28, 17.001], [2.693, 2.707, 16.377], [6.539, 8.961, 12.798], [4.787, 5.909, 14.89], [1.111, 3.946, 19.076], [7.126, 5.662, 14.863], [3.946, 2.608, 11.469], [3.965, 4.652, 13.808], [0.244, 4.911, 14.645], [6.426, 4.69, 18.736], [6.619, 6.404, 16.477]]}, "run_times": ["melt and quench of 2 cells with the learned potential PET-MAD, 64 runs (169 atoms): 3,051 to 6,367 s each on 4 vCPUs (AMD EPYC).", "r²SCAN relaxation, 128 runs (169 atoms): 98 to 828 s each on 16 vCPUs (AMD EPYC, Intel Xeon).", "HSE06 single point, 3 runs (169 atoms): 492 to 898 s each on 16 vCPUs (AMD EPYC, Intel Xeon)."]}